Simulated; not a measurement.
{"formula": "Fe3Ni13", "space_group": "Amm2", "property": "relaxed structure and formation energy", "method": {"name": "r²SCAN", "program": "dft", "known_error": "On magnetic metals in our tests, it missed measured formation enthalpies by 0.08 eV per atom and volumes by 2% on average. Its competing phases and elements may have used any of our builds. Put on one zero, their energies agreed within 0.13 meV per atom in nine of ten, but about one magnetic run in fifty ended in another state."}, "notes": ["A learned potential took the relaxation's first steps, and DFT finished it. No distortion of lower symmetry was looked for, except any that an order of spins or orbitals brings, so the crystal may be unstable against one.", "The hull is built from a list of measured and predicted phases of these elements, in the same method. Most of those were relaxed by a learned potential and then loosely by DFT, which in a few left the potential's cell as it was.", "In our tests the cohesive energies of 22 transition metals missed by 0.4 eV per atom on average, and a compound carries its elements' errors in proportion.", "The states at the Fermi level are averaged over about 0.1 eV.", "A label such as Fe1 counts that element's sites, in the structure's order.", "The formation energy is relative to ferromagnetic bcc Fe and ferromagnetic fcc Ni.", "r²SCAN puts the magnetic metals Cr, Fe and Co too low in energy beside many of their compounds, so one that has been made can seem unstable, most of all where that element is among its competing phases. In our tests, the formation energies of CoSb, Co₂P, Zr₂Co, HfCo₂, FeGe, FeSi and Cr₃Si lay about 0.1 to 0.2 eV per atom above measured ones, but those of Pt's alloys with Cr or Fe (CrPt₃, FePt, FePt₃ and Fe₃Pt) lay about as far below.", "r²SCAN can give a metal moments that are too large, or that the real one lacks, and can choose the wrong order."], "caution": "Some of these results are doubtful; see the notes after them.", "structure": {"cell": {"a": 4.953, "b": 8.096, "c": 8.598}, "sites": [["Fe", "2a", 0, 0, 0], ["Fe", "4c", 0.2498, 0, 0.2626], ["Ni", "2a", 0, 0, 0.5106], ["Ni", "2b", 0.5, 0, 0.0099], ["Ni", "2b", 0.5, 0, 0.5107], ["Ni", "4c", 0.2515, 0, 0.7593], ["Ni", "4d", 0, 0.2492, 0.1735], ["Ni", "4e", 0.5, 0.2487, 0.1741], ["Ni", "8f", 0.2512, 0.2492, 0.4254]], "relaxed_in": "r²SCAN", "before_relaxation": {"source": "a calculated one from the Alexandria database", "space_group": "Amm2", "cell": {"a": 5.008, "b": 8.161, "c": 8.657}, "sites": [["Fe", "2a", 0, 0, 0], ["Fe", "4c", 0.2501, 0, 0.2598], ["Ni", "2a", 0, 0, 0.5073], ["Ni", "2b", 0.5, 0, 0.0071], ["Ni", "2b", 0.5, 0, 0.5065], ["Ni", "4c", 0.2515, 0, 0.7573], ["Ni", "4d", 0, 0.2485, 0.1737], ["Ni", "4e", 0.5, 0.2479, 0.1739], ["Ni", "8f", 0.2508, 0.2497, 0.4248]]}}, "values": {"formation_energy_eV_per_atom": -0.024, "energy_above_hull_meV_per_atom": 75, "cohesive_energy_eV_per_atom": 4.68, "band_gap_eV": 0.0, "states_at_fermi_level_per_eV_per_atom": 0.93, "unenhanced_sommerfeld_coefficient_mJ_per_K2_per_mol_of_atoms": 2.18, "density_g_per_cm3": 8.96, "volume_Å3_per_atom": 10.77, "magnetic_order": "ferromagnetic", "kind_of_order_is_decided_in_this_method": true, "net_moment_μB_per_formula_unit": 18.17, "dimensions_of_bonding": 3, "is_polar": true, "nearest_neighbours_Å": {"Fe–Ni": 2.42, "Ni–Ni": 2.46}, "neighbours": {"Fe1": "10 Ni at 2.42 to 2.51 Å and 2 Fe at 2.57 Å [anticuboctahedron]", "Fe2": "9 Ni at 2.46 to 2.50 Å and 3 Fe (1 at 2.47, 1 at 2.48 and 1 at 2.57 Å) [anticuboctahedron]", "Ni1, Ni3 and Ni6": "2 Fe at 2.46 to 2.48 Å and 10 Ni at 2.46 to 2.49 Å [anticuboctahedron]", "Ni2": "8 Ni (2 at 2.46 and 6 at 2.48 Å) and 4 Fe (2 at 2.48 and 2 at 2.50 Å) [anticuboctahedron]", "Ni4": "1 Fe at 2.42 Å and 11 Ni at 2.46 to 2.49 Å [anticuboctahedron]", "Ni5": "9 Ni at 2.47 to 2.50 Å and 3 Fe (2 at 2.49 and 1 at 2.51 Å) [anticuboctahedron]", "Ni7": "2 Fe at 2.46 and 2.47 Å and 10 Ni at 2.46 to 2.50 Å [anticuboctahedron]"}, "lowest_mixture_of_other_formulas": [{"formula": "FeNi3", "space_group": "Pm-3m", "share_of_atoms": 0.55, "formation_energy_eV_per_atom": -0.13, "structure_is_from": "the Materials Project"}, {"formula": "FeNi8", "space_group": "I4/mmm", "share_of_atoms": 0.45, "formation_energy_eV_per_atom": -0.06, "structure_is_from": "Alexandria"}], "energy_above_that_mixture_meV_per_atom": 75}, "notes_on_the_results": {"notes": ["Another structure of this formula, one from Alexandria in space group P-6m2, lies 55 meV per atom below the crystal. That structure has a formation energy of −0.079 eV per atom and 10.8 Å³ per atom, and is listed with 16 atoms in its primitive cell. On its own mesh of k-points, that structure's gap is zero in r²SCAN."]}, "run_times": {"relaxation_and_ground_state": ["The learned potential PET-OMat, first guess at the structure, which DFT may not use (16 atoms): 11 s on 4 vCPUs (AMD EPYC).", "r²SCAN single point, 2 runs (16 atoms): 27 s (250 k-points, light settings) and 36 s (48 k-points, spin-polarised) on 4 vCPUs (AMD EPYC).", "r²SCAN single point, 19 runs (spin-polarised): from 27 s (16 atoms, 250 k-points, light settings) to 3.0 min (32 atoms, 144 k-points, light settings) on 16 vCPUs (AMD EPYC), summing to 25 min.", "r²SCAN relaxation, 4 runs (spin-polarised): from 44 s (16 atoms, 250 k-points, 5 steps) to 2.1 min (32 atoms, 120 k-points, 6 steps) on 16 vCPUs (AMD EPYC), summing to 5.6 min.", "r²SCAN single point (32 atoms, 144 k-points, spin-polarised, light settings): 2.6 min on 16 vCPUs (AMD EPYC).", "r²SCAN single point with band energies (16 atoms, 490 k-points, bands at 221 k-points, spin-polarised): 2.5 min on 16 vCPUs (AMD EPYC).", "Together these used 9.7 vCPU-hours."]}}